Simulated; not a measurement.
{"title": "Selective deposition: the packing of a layer of MeSH [methanethiol] on bare W(110)", "series": [{"series": "Selective deposition: a layer of MeSH [methanethiol] on each surface", "what_changes": "the surface"}, {"series": "Selective deposition: a layer of each inhibitor on bare W(110)", "what_changes": "the inhibitor"}], "layer": "a layer of CH₃S from MeSH, held by S–W bonds", "equation": "MeSH → CH₃S* + ½ H₂", "notation": "A star marks what is bound to the surface.", "method": {"slab": "The slab was cut from the bulk crystal, with 4 atomic layers. The lowest 2 are held at the bulk's places. Its pattern was then repeated in a wider cell. For this record DFT relaxed all but the 42 held atoms of the slab's 84 (W₈₄), in a periodic cell of 12.94 by 12.94 Å at 118° (1.48 nm²) that is 22.5 Å high.", "dft": "Plane-wave PAW DFT, with a cutoff of 510 eV (around which the plane waves fade out), a 2×2 mesh of k-points shifted from Γ by 0.5 and 0.5 of a step, Gaussian smearing of 0.2 eV and a dipole correction. Each gas is one molecule in a box, at the same cutoff. Structures were converged on r²SCAN+rVV10's own forces, nearly always to 0.04 eV/Å, and to 0.1 unless a doubt says otherwise, by our optimiser, in which a learned potential only chooses the next point. Each energy is then a single point with a search for lower electronic states, magnetic ones included. The values in optB88-vdW, rev-vdW-DF2 and RPBE are such single points on r²SCAN+rVV10's structures, and not those methods' own minima or saddles. RPBE has no dispersion term, so can put a state that dispersion binds, as it does a large adsorbed molecule, far too high.", "form": "Its form is the product of a first reaction on the clean face: scission of its S–H bond. Our rule on r²SCAN+rVV10's rates picked it as the likeliest to last, of the forms that were calculated. The hydrogen that it leaves on the face is taken to go as H₂, with no barrier calculated. The fragment may well go on to lose more, which this layer leaves out.", "search": "Molecules were added one at a time, from 1269 starts in all, which the potential PET-MAD (PET-MAD-S 1.6, learned from r²SCAN without spin), with D3(BJ) added, relaxed and ranked. The molecules could change their sites, and evenly spaced starts were tried too. The best were also annealed from 450 K with a second learned potential. At each listed coverage DFT took a few steps from the best few of each search, and relaxed the lowest. A lower packing may exist."}, "known_errors": ["This method's transition states missed our check against measurements: r²SCAN+rVV10 put 18 of 19, mostly of small molecules on silicon and metals, lower against the gas than experiments do, and was off by 0.38 eV on average (76% of their mean size, or 3.7 decades in a rate at 250 °C), and rev-vdW-DF2 by 0.30 eV (59%). A second check judged r²SCAN+rVV10's mean errors by pass marks that we fixed beforehand. Its measurements are mostly of small molecules, and its desorptions mostly of weakly bound ones, near 200 K. The 55 free-energy barriers to desorption from metals were 22% off, mostly too high, which passes, but is no better than guessing one value for all (rev-vdW-DF2 was 30% off, mostly too low, and misses). Without Au and Ag r²SCAN+rVV10's error is 32%, which would miss. The 31 on bare oxides and graphite were 18% off, which passes (rev-vdW-DF2 was 29% off, and misses). The 20 prefactors of desorption were 1.5 decades off, mostly too high, which only just passes, but is no better than guessing one value for all. The 16 free-energy barriers to a first reaction on metals were 26% off, mostly too low, which misses (rev-vdW-DF2 was 26% off, mostly too low, and misses). The 14 free-energy barriers to a layer's decomposition on metals were 51% off, mostly too high, which misses, and is no better than guessing one value for all (rev-vdW-DF2 was 50% off, and misses). The worst was four times too high, in a perfect layer that left its fragments no free site, and 3 more layers gave no value. The 10 chances that a precursor reacts at a collision were 4.2 decades off, too high in 8, which misses, and is no better than guessing one value for all (rev-vdW-DF2 was 4.0 decades off, too high in 8, and misses). About half of those references are our estimates from the dose that saturates a face, whereas the calculation is for its best site. The 12 chances that H₂ or CH₄ reacts at a collision with a metal were 1.6 decades off, too high in 12, which passes (rev-vdW-DF2 was 1.0 decades off, too high in 10, and passes). The 43 full layers' densities were 27% off, which misses. On metals the outcome was right for 42 of 43 molecules that react on heating, and 18 of 27 that leave whole, which misses. Another 5 of its slowest cases hadn't ended. No rate was checked for a precursor of Mo, Ru or Hf, on a native oxide, or for any precursor on a layer.", "Of 30 random early layers that were searched again, twice as hard and from another seed, 28 (nine on conductors) were compared in r²SCAN+rVV10, as the other two had since been given another form. The full layer's count changed in 10 (36%), by one molecule in seven and by two in three, so its density is rough. At the same coverage the mean energy of adding moved by 0.05 eV on average (4% of its mean size), either way. The first molecule's moved by over 0.1 eV in five, and by 0.69 eV (32%) at most.", "Every molecule takes one form, that of the first on the clean face, and counts only if it lies about as close to the face as that. Later reactions, such as further bonds to the face or cross-links, are left out, as are the barriers to adding each molecule. The cell holds a whole number of molecules, so the density comes in steps of 0.67 per nm². A real layer has disorder and gaps that so small a cell can't show.", "Energies are electronic ones, extrapolated to no smearing, with no zero-point, thermal or entropy terms and no spin–orbit coupling. They hold for this slab and coverage, and the slab's size wasn't varied for this case.", "These are calculated steps on ideal slabs, and no forecast of whether or where a film grows, even where the methods agree. A rule that we built on such steps called 22 of 50 published cases of selective deposition rightly (44%), where always saying “no selectivity” gets 25."], "doubts": ["Some of these results are doubtful; see the notes after them."], "coverages": {"about": "An energy of adding is the equation's, for each molecule that was added since the row before, and is negative where that is favourable. Heights are those of each molecule's top atom above the clean face's four highest heavy atoms. The hidden share and the widest opening (a circle's diameter) are of the molecules' van der Waals spheres, seen from straight above. The spacing is the mean distance to the nearest molecule's foot. Charges are Bader's, for each molecule's largest fragment. All but the energies are r²SCAN+rVV10's.", "in_order": [{"molecules": 0, "per_nm2": 0.0, "dipole_e_Å": 0.07, "work_function_eV": 4.96}, {"molecules": 1, "per_nm2": 0.7, "energy_of_adding_eV": {"r²SCAN+rVV10": -2.57, "rev-vdW-DF2": -2.37, "optB88-vdW": -2.31, "RPBE": -1.7}, "bonds_to_the_face": {"S–W": {"for_each_molecule": 3.0, "mean_Å": 2.43}}, "heights_Å": [4.1], "spacing_Å": 12.9, "hidden_share": 0.09, "widest_opening_Å": 10.8, "charge_e": -0.59, "dipole_e_Å": 0.54, "work_function_eV": 4.38}, {"molecules": 2, "bonds_to_the_face": {"S–W": {"for_each_molecule": 3.0, "mean_Å": 2.43}}, "heights_Å": [4.1, 4.1], "spacing_Å": 5.5, "hidden_share": 0.19, "widest_opening_Å": 9.4, "charge_e": -0.61, "dipole_e_Å": 0.92, "work_function_eV": 3.91}, {"molecules": 3, "per_nm2": 2.0, "bonds_to_the_face": {"S–W": {"for_each_molecule": 3.0, "mean_Å": 2.44}}, "heights_Å": [4.1, 4.2, 4.2], "spacing_Å": 5.6, "hidden_share": 0.29, "widest_opening_Å": 5.6, "charge_e": -0.63, "dipole_e_Å": 1.21, "work_function_eV": 3.56}, {"molecules": 4, "per_nm2": 2.7, "bonds_to_the_face": {"S–W": {"for_each_molecule": 3.0, "mean_Å": 2.45}}, "heights_Å": [4.2, 4.2, 4.2, 4.2], "spacing_Å": 4.8, "hidden_share": 0.41, "widest_opening_Å": 5.5, "charge_e": -0.64, "dipole_e_Å": 1.41, "work_function_eV": 3.32}, {"molecules": 6, "per_nm2": 4.0, "bonds_to_the_face": {"S–W": {"for_each_molecule": 3.0, "mean_Å": 2.47}}, "heights_Å": [4.2, 4.2, 4.2, 4.2, 4.2, 4.2], "spacing_Å": 4.5, "hidden_share": 0.65, "widest_opening_Å": 3.0, "charge_e": -0.66, "dipole_e_Å": 1.62, "work_function_eV": 3.08}, {"molecules": 7, "per_nm2": 4.7, "bonds_to_the_face": {"S–W": {"for_each_molecule": 2.7, "mean_Å": 2.47}}, "heights_Å": [4.1, 4.1, 4.1, 4.1, 4.2, 4.2, 4.2], "spacing_Å": 4.0, "hidden_share": 0.74, "widest_opening_Å": 3.5, "charge_e": -0.63, "dipole_e_Å": 1.58, "work_function_eV": 3.13}, {"molecules": 9, "per_nm2": 6.1, "bonds_to_the_face": {"S–W": {"for_each_molecule": 2.7, "mean_Å": 2.5}}, "heights_Å": [4.1, 4.1, 4.1, 4.2, 4.2, 4.2, 4.2, 4.2, 4.2], "spacing_Å": 3.7, "hidden_share": 0.96, "widest_opening_Å": 0.7, "charge_e": -0.6, "dipole_e_Å": 1.63, "work_function_eV": 3.07}, {"molecules": 10, "per_nm2": 6.7, "bonds_to_the_face": {"S–W": {"for_each_molecule": 2.7, "mean_Å": 2.48}}, "heights_Å": [3.9, 3.9, 4.0, 4.0, 4.1, 4.2, 4.3, 4.3, 4.4, 4.4], "spacing_Å": 3.4, "hidden_share": 0.92, "widest_opening_Å": 1.1, "charge_e": -0.6, "dipole_e_Å": 1.89, "work_function_eV": 2.74}, {"molecules": 11, "per_nm2": 7.4, "bonds_to_the_face": {"S–W": {"for_each_molecule": 2.6, "mean_Å": 2.5}}, "heights_Å": [3.9, 4.0, 4.1, 4.1, 4.1, 4.1, 4.2, 4.2, 4.3, 4.4, 4.4], "spacing_Å": 3.3, "hidden_share": 0.97, "widest_opening_Å": 1.0, "charge_e": -0.59, "dipole_e_Å": 1.82, "work_function_eV": 2.83}, {"molecules": 12, "per_nm2": 8.1, "is": "the full layer", "bonds_to_the_face": {"S–W": {"for_each_molecule": 2.9, "mean_Å": 2.52}}, "heights_Å": [3.9, 3.9, 3.9, 4.1, 4.1, 4.1, 4.2, 4.2, 4.2, 4.3, 4.4, 4.4], "spacing_Å": 3.2, "hidden_share": 0.99, "widest_opening_Å": 0.6, "charge_e": -0.59, "dipole_e_Å": 1.95, "work_function_eV": 2.68}, {"molecules": 13, "per_nm2": 8.8, "is": "one more than the full layer", "bonds_to_the_face": {"S–W": {"for_each_molecule": 2.8, "mean_Å": 2.49}}, "heights_Å": [4.0, 4.0, 4.1, 4.1, 4.2, 4.2, 4.2, 4.3, 4.3, 4.4, 4.4, 4.4, 4.4], "spacing_Å": 3.2, "hidden_share": 1.0, "widest_opening_Å": 0.3, "charge_e": -0.59, "dipole_e_Å": 2.1, "work_function_eV": 2.49}]}, "full_layer": {"criterion": "By our own criterion the layer is full once further molecules would each gain over 2.0 eV less than the first, on average. That is, roughly and within bounds of our own, how much more weakly a molecule could bind and still be taken up and stay at 200 °C.", "molecules": 12, "per_nm2": 8.1, "count_by_each_method_among_the_listed_coverages": {"r²SCAN+rVV10": 12, "rev-vdW-DF2": 12, "optB88-vdW": 12, "RPBE": 11}}, "values": [{"quantity": "the energy of adding the first molecule", "eV": {"r²SCAN+rVV10": -2.57, "rev-vdW-DF2": -2.37, "optB88-vdW": -2.31, "RPBE": -1.7}, "agreement": "The slab's 3 methods with dispersion agree on the sign, and span 0.26 eV, or 10% of r²SCAN+rVV10's value. RPBE, without dispersion, has the same sign as r²SCAN+rVV10."}, {"quantity": "the mean energy of adding a molecule, up to the full layer", "eV": {"r²SCAN+rVV10": -2.03, "rev-vdW-DF2": -1.88, "optB88-vdW": -1.84, "RPBE": -0.9}, "agreement": "The slab's 3 methods with dispersion agree on the sign, and span 0.19 eV, or 9% of r²SCAN+rVV10's value. RPBE, without dispersion, has the same sign as r²SCAN+rVV10."}], "notes": ["On a 3×3 mesh of k-points, r²SCAN+rVV10 moves the first molecule's energy by -0.09 eV (4%).", "On a 3×3 mesh of k-points, r²SCAN+rVV10 moves the full layer's mean energy by -0.01 eV (0%).", "optB88-vdW's values are less sure, since the program warned of the cell with 2 molecules, the cell with 3 molecules, the cell with 4 molecules, the cell with 6 molecules, the cell with 7 molecules, the cell with 9 molecules, the cell with 10 molecules, the cell with 11 molecules, the cell with 12 molecules, the cell with 13 molecules and the layer with a hole (density in vacuum).", "rev-vdW-DF2's values are less sure, since the program warned of the cell with 2 molecules, the cell with 3 molecules, the cell with 4 molecules, the cell with 6 molecules, the cell with 7 molecules, the cell with 9 molecules, the cell with 10 molecules, the cell with 11 molecules, the cell with 12 molecules, the cell with 13 molecules and the layer with a hole (density in vacuum).", "RPBE's values are less sure, since the program warned of the cell with 3 molecules, the cell with 4 molecules, the cell with 6 molecules, the cell with 7 molecules, the cell with 9 molecules, the cell with 10 molecules, the cell with 11 molecules, the cell with 12 molecules, the cell with 13 molecules and the layer with a hole (density in vacuum)."], "structure": {"about": "The full layer as r²SCAN+rVV10 relaxed it, in Å, without the hydrogens on carbon. The vacuum lies along +z.", "cell_in_the_plane": [[12.94, 0.0], [-5.99, 11.47]], "molecules": ["C -0.64 4.16 16.25; S 0.36 4.19 14.70", "C -2.25 7.90 16.14; S -1.82 6.89 14.63", "C 1.46 -0.84 15.90; S 2.87 -0.58 14.76", "C 6.11 3.85 16.01; S 6.18 4.15 14.21", "C 3.50 6.02 16.23; S 3.65 6.38 14.42", "C 5.85 0.59 16.25; S 6.12 0.70 14.43", "C 8.98 4.70 16.05; S 9.28 3.39 14.77", "C -1.27 0.91 16.16; S -1.28 0.89 14.31", "C 2.92 10.83 16.00; S 3.51 9.57 14.81", "C -6.61 7.69 16.07; S -5.36 7.58 14.72", "C 0.93 7.85 15.99; S 0.43 9.10 14.74", "C 2.71 2.34 16.21; S 3.22 2.56 14.46"], "atoms_of_the_face_that_they_are_bonded_to": "W 2.32 3.77 12.60; W 2.14 6.53 12.58; W -0.59 8.14 12.77; W -0.79 10.86 12.61; W 5.13 2.28 12.89; W 4.65 5.08 12.66; W 4.65 7.76 12.61; W 1.96 9.30 12.81; W 7.74 0.58 12.63; W 7.79 3.26 12.72; W 7.30 6.01 12.72; W 4.47 10.44 12.77; W 10.22 1.64 12.55; W 10.11 4.39 12.66; W -3.09 7.08 12.62; W 7.15 8.74 12.66; W 0.04 -0.04 12.57; W -0.21 2.71 12.75; W -0.33 5.40 12.68; W -3.29 9.78 12.63; W 2.53 1.00 12.76"}, "notes_on_the_results": {"doubts": ["The program warned of the cell with 10 molecules (density in vacuum).", "The program warned of the cell with 11 molecules (density in vacuum).", "The program warned of the cell with 12 molecules (density in vacuum).", "The program warned of the cell with 13 molecules (density in vacuum).", "The program warned of the layer with a hole (density in vacuum)."]}, "run_times": ["search for a layer's packing with the learned potential PET-MAD and D3(BJ), 15 runs (89 to 159 atoms): 166 to 936 s each on 32 vCPUs (AMD EPYC, Intel Xeon).", "r²SCAN+rVV10 relaxation, with the learned potential PET-MAD choosing the steps, 3 runs (84 to 139 atoms): 78 to 305 s each on 16 vCPUs (AMD EPYC, Intel Xeon).", "r²SCAN+rVV10 single point, with a search for lower electronic states, 18 runs (84 to 154 atoms): 576 to 3,001 s each on 16 vCPUs (AMD EPYC, Intel Xeon).", "anneals by molecular dynamics, and relaxations with a learned potential, and not DFT, 12 runs (89 to 154 atoms): 118 to 239 s each on one shared H100.", "r²SCAN+rVV10 start of a relaxation, with the learned potential PET-MAD choosing the steps, 58 runs (89 to 154 atoms): 104 to 976 s each on 16 vCPUs (AMD EPYC, Intel Xeon).", "r²SCAN+rVV10 relaxation of a molecule in the DFT code, with the learned potential PET-MAD choosing the steps, 2 runs (2 to 6 atoms): 13 to 22 s each on 8 vCPUs (AMD EPYC).", "r²SCAN+rVV10 single point of a molecule in the DFT code, with a search for lower electronic states, 2 runs (2 to 6 atoms): 14 to 26 s each on 8 vCPUs (AMD EPYC).", "search for a layer's weakest molecule with the learned potential PET-MAD and D3(BJ) (144 atoms): 117 s on 16 vCPUs (AMD EPYC).", "rev-vdW-DF2 single point, with a search for lower electronic states, 13 runs (84 to 149 atoms): 302 to 2,621 s each on 16 vCPUs (AMD EPYC, Intel Xeon).", "optB88-vdW single point, with a search for lower electronic states, 13 runs (84 to 149 atoms): 254 to 1,306 s each on 16 vCPUs (AMD EPYC, Intel Xeon).", "RPBE single point, with a search for lower electronic states, 13 runs (84 to 149 atoms): 283 to 1,553 s each on 16 vCPUs (AMD EPYC, Intel Xeon).", "rev-vdW-DF2 single point of a molecule in the DFT code, with a search for lower electronic states, 2 runs (2 to 6 atoms): 14 to 19 s each on 8 vCPUs (AMD EPYC).", "optB88-vdW single point of a molecule in the DFT code, with a search for lower electronic states, 2 runs (2 to 6 atoms): 14 to 21 s each on 8 vCPUs (AMD EPYC).", "RPBE single point of a molecule in the DFT code, with a search for lower electronic states, 2 runs (2 to 6 atoms): 7 to 10 s each on 8 vCPUs (AMD EPYC)."]}